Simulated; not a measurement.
{"formula": "CrAu14Al", "space_group": "Amm2", "property": "orbital make-up of the electronic states", "method": {"name": "r²SCAN, with Löwdin's projections of the states", "program": "our DFT code", "known_error": "In our tests on 61 crystals, our DFT code and VASP agreed within 0.05 eV on a centre and 1 point on a share nine times in ten, but another choice of orbitals often changes a share by 10 to 60% of itself, and typically moves a centre by 0.1 eV, or by 0.3 for an early metal's d and 0.7 for a metal's p."}, "notes": ["Our DFT code projects the states on free atoms' orbitals, made orthogonal by Löwdin's method, and our own script averages over energy, so counts and shares are approximate.", "A shell's centre is the mean energy of the middle 80% of its filled states, over all its element's atoms, and its marks are the means around their 10% and 90% points. Its count includes its share of the bonds, so a formally empty shell has one too.", "Energies are from the Fermi level, and states are counted down to −12 eV, or −17 for Cr 3d and Al 3p. A shell may have gaps between its marks, so its centre is a mean and needn't be a level. Weight in a distant band can pull a mark far out, and the centre too.", "Densities of states are of both spins, and are converged to about 5%, except beside narrow peaks and in dips. Those at the Fermi level are averaged over about 0.1 eV, so beside a steep edge they take in its tail.", "These states are calculated without spin–orbit coupling, which would split Au 5d.", "The remaining notes are on the crystal's structure and ground state.", "r²SCAN puts the magnetic metals Cr, Fe and Co too low in energy beside many of their compounds, so one that has been made can seem unstable, most of all where that element is among its competing phases.", "r²SCAN can give a metal moments that are too large, or that the real one lacks, and can choose the wrong order."], "caution": "Some of these results are doubtful; see the notes after them.", "structure": {"cell": {"a": 8.79, "b": 7.163, "c": 8.827}, "sites": [["Cr", "2a", 0, 0, 0], ["Au", "2b", 0.5, 0, 0.0218], ["Au", "2b", 0.5, 0, 0.5508], ["Au", "4c", 0.2376, 0, 0.2304], ["Au", "4c", 0.2645, 0, 0.7809], ["Au", "4d", 0, 0.2801, 0.2346], ["Au", "4e", 0.5, 0.2245, 0.2871], ["Au", "8f", 0.2295, 0.219, 0.5028], ["Al", "2a", 0, 0, 0.4417]], "relaxed_in": "r²SCAN", "starting_structure": "a calculated one from the Alexandria database"}, "values": {"filled_shells": {"Cr 3d": {"electrons_per_atom": 5.0, "centre_eV": -1.59, "lower_mark_eV": -4.9, "upper_mark_eV": -0.6}, "Au 5d": {"electrons_per_atom": 9.7, "centre_eV": -4.5, "lower_mark_eV": -6.5, "upper_mark_eV": -2.5}, "Al 3p": {"electrons_per_atom": 2.5, "centre_eV": -4.75, "lower_mark_eV": -7.7, "upper_mark_eV": -0.7}}, "states_at_the_fermi_level_per_eV_per_atom": 0.3, "mean_states_per_eV_per_atom_in_ranges_from_the_fermi_level": {"−1.5 to 0 eV": 0.43, "−0.3 to 0 eV": 0.3, "0 to 0.3 eV": 0.3, "0 to 1.5 eV": 0.29}, "shares_at_the_fermi_level_percent": {"Au 5d": 26, "Cr 3d": 9, "Al 3p": 8, "the rest": 57}, "states_at_the_fermi_level_per_eV_per_atom_of_its_element": {"Cr 3d": 0.43, "Au 5d": 0.086, "Al 3p": 0.39}}, "ground_state": {"method": "r²SCAN", "program": "our DFT code", "energy_above_hull_meV_per_atom": 29, "magnetic_order": "ferromagnetic", "kind_of_order_is_decided_in_this_method": false}, "notes_on_the_results": {"notes": ["Within 1.5 eV of the Fermi level the density of states, per eV and atom and averaged over about 0.1 eV, is highest (0.61) at −1.20 eV. Within 1.5 eV of the Fermi level it is lowest (0.27) at +1.45 eV.", "The rest of the states lies in shells that aren't named, such as most elements' outer s, or in no orbital, as between the atoms. At the Fermi level it is so large that the named shells are a poor description. Most metals' empty p shells aren't projected on, so their neighbours' counts and shares take in part of that weight.", "The remaining notes are on the crystal's structure and ground state.", "The crystal's relaxation moved far from the starting structure.", "Started from a learned potential's guess instead, DFT relaxes the crystal into another form, with space group P4/mmm and 17.22 Å³ per atom, which is 6 meV per atom lower, and which the energy above the hull doesn't count."]}, "run_times": {"this_property": ["Our DFT code, r²SCAN single point with density of states, 2 runs (16 atoms, 1,152-point k-mesh for the density of states, spin-polarised): 8.0 min (196 k-points) and 16 min (600 k-points) on 16 vCPUs (Intel Xeon)."]}}